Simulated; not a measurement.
{"material": "Al0.75Sc0.25N with Hf on 6.25% of the cation sites and compensating vacancies on 2.08% of the cation sites, as a (0001) film at +1% biaxial strain", "series": ["Al0.75Sc0.25N with 3 Hf on cation sites and 1 cation vacancy, in a cell of 48 formula units, as a film: the strain changes", "Al0.75Sc0.25N with 3 X on cation sites and 1 cation vacancy, in a cell of 48 formula units, as a film at +1% strain: the element X changes"], "method": "Plane-wave PAW DFT in our DFT code, with static nuclei, in a neutral periodic cell of 48 formula units, Al32Sc12Hf3N48. Structures were searched with the learned potential PET-MAD, which also proposed the steps, and relaxed on r²SCAN+rVV10's forces at the k-point (¼, ¼, ¼). Values in r²SCAN, PBEsol and LDA are each relaxed again in that functional, on its own lattice, and HSE06's are single points on the r²SCAN+rVV10 structures. Energies, gaps and charges are taken on four k-points that include Γ, after a search for lower electronic states, which also tries spin in the main method, and in the others if the gap is narrow. A gap is between the last filled and the first empty level there, a defect's included. The smooth cutoff is centred at 570 eV, or 510 eV in HSE06. The film is a bulk cell with no surfaces, whose plane is held at this strain from the same composition's stress-free wurtzite phase (positive is tensile). Its height is free. The cations are in one fixed quasi-random arrangement. Coordinations are Hoppe's effective ones, with their weighted bond lengths. PET-MAD tried each compensating vacancy or guest anion on each site in turn, separately in each stress-free phase. The layered structure is the wurtzite's own cell, relaxed with each column's mean buckling held at zero, so it needn't be a minimum. Two cells' levels are lined up by the mean electrostatic potential at their N atoms. There is no vibrational, surface or interface energy.", "known_errors": ["The checks against measurements give mean differences, for r²SCAN+rVV10 unless another method is named. Our marks were set beforehand. A value's is in brackets, and changes between compositions or stresses have to be within 50% of their size, with 80% going the right way.", "The lattice constant a, against AlScN and GaScN films: 0.8% off on 13 values (mark 1%); the changes are 31% off; 9 of 9 go the right way. This met our marks.", "The ratio c/a, against AlScN, AlBN, GaScN and ZnMgO films: 0.9% off on 20 values (mark 1.5%); the changes are 33% off; 12 of 12 go the right way. This met our marks.", "The HSE06 gap, against AlScN, AlBN, AlYN and ZnMgO films: 12% off on 13 values (mark 10%); the changes are 39% off; 7 of 8 go the right way. This missed our marks.", "The dopant's share past which rock salt is lower than wurtzite, against where it first appears in films: 33% off on 4 values (mark 25%). This missed our marks. It's 49% against 35 to 40% in AlScN, 37% against 58% in ZnMgO, and 19% against 30% in AlCrN.", "Other dopants weren't checked, nor the effects of vacancies or strain.", "VASP's r²SCAN+rVV10 differs by 1% on 7 energies (of 339 meV per formula unit on average).", "In undoped crystals, on 33 energies (of 350 meV per formula unit on average), the differences from the RPA are 3% for r²SCAN+rVV10, 5% for r²SCAN, 9% for PBEsol, 6% for LDA and 4% for HSE06.", "A doped cell's stress-free phases are searched twice, the second time harder. So a lower form may remain.", "Another quasi-random arrangement of the dopants changed 36 energies between phases by 5% on average, and 27 meV per formula unit at most."], "energy_over_the_wurtzite_phase_meV_per_formula_unit": {"layered hexagonal (held flat)": {"r²SCAN+rVV10": 144.8, "r²SCAN": 154.1, "PBEsol": 107.0, "LDA": 101.7, "HSE06": 145.4, "methods_agree_on_the_sign": "yes"}}, "lowest_of_these": {"r²SCAN+rVV10": "wurtzite", "r²SCAN": "wurtzite", "PBEsol": "wurtzite", "LDA": "wurtzite", "HSE06": "wurtzite"}, "changes": {"from": "Al0.75Sc0.25N with Hf on 6.25% of the cation sites and compensating vacancies on 2.08% of the cation sites, as a (0001) film at 0% biaxial strain", "the layered hexagonal (held flat) phase's energy over the wurtzite phase's, in meV per formula unit": {"r²SCAN+rVV10": -51.9, "r²SCAN": -51.6, "PBEsol": -48.8, "LDA": -50.1, "HSE06": -51.1, "methods_agree_on_the_sign": "yes"}, "the wurtzite phase's gap, in eV": {"r²SCAN+rVV10": -0.02, "r²SCAN": -0.03, "PBEsol": -0.03, "LDA": -0.05, "HSE06": -0.02, "methods_agree_on_the_sign": "too close to tell"}, "the wurtzite phase's last filled and first empty levels, in eV": {"HSE06": [-0.01, -0.03]}}, "phases": {"wurtzite": {"search": "PET-MAD relaxed 17 starts, of which 17 kept this phase, and r²SCAN+rVV10 refined 1.", "r²SCAN+rVV10": {"a_A": 3.306, "c_A": 4.866, "c_over_a": 1.472, "mean_u": 0.4095, "least_and_most_buckling_of_a_column_A": [0.06, 0.56], "volume_per_cation_site_A3": 23.03, "by_element": {"Al": {"coordination": 4.0, "bond_A": 1.909, "bader_charge_e": 2.5}, "Sc": {"coordination": 4.1, "bond_A": 2.098, "bader_charge_e": 1.89}, "Hf": {"coordination": 4.5, "bond_A": 2.093, "bader_charge_e": 2.36}, "N": {"coordination": 3.7, "bond_A": 1.95, "bader_charge_e": -2.28}}, "mean_stress_in_the_plane_GPa": 3.0}, "r²SCAN": {"a_A": 3.309, "c_A": 4.884}, "PBEsol": {"a_A": 3.315, "c_A": 4.834}, "LDA": {"a_A": 3.291, "c_A": 4.781}, "gap_eV": {"r²SCAN+rVV10": 2.84, "r²SCAN": 2.85, "PBEsol": 2.45, "LDA": 2.41, "HSE06": 3.67}, "lowest_sites_found": [{"what": "cation vacancy", "bonded_sites": ["N", "N", "N", "N"], "nearest_dopant_A": 3.1}]}, "layered hexagonal (held flat)": {"r²SCAN+rVV10": {"a_A": 3.306, "c_A": 4.447, "c_over_a": 1.345, "mean_u": 0.5, "least_and_most_buckling_of_a_column_A": [0.0, 0.0], "volume_per_cation_site_A3": 21.05, "by_element": {"Al": {"coordination": 3.8, "bond_A": 1.89, "bader_charge_e": 2.52}, "Sc": {"coordination": 4.5, "bond_A": 2.067, "bader_charge_e": 1.87}, "Hf": {"coordination": 4.6, "bond_A": 2.049, "bader_charge_e": 2.33}, "N": {"coordination": 3.8, "bond_A": 1.936, "bader_charge_e": -2.29}}, "mean_stress_in_the_plane_GPa": -15.6}, "r²SCAN": {"a_A": 3.309, "c_A": 4.463}, "PBEsol": {"a_A": 3.315, "c_A": 4.425}, "LDA": {"a_A": 3.291, "c_A": 4.377}, "gap_eV": {"r²SCAN+rVV10": 1.96, "r²SCAN": 1.99, "PBEsol": 1.55, "LDA": 1.49, "HSE06": 2.74}, "last_filled_and_first_empty_levels'_shifts_from_the_wurtzite_phase_eV": {"HSE06": [0.68, -0.25]}}}, "r²SCAN+rVV10_structure_of_the_wurtzite_phase": {"cell_A": [[9.919, 0.0, 0.0], [0.0, 11.453, 0.0], [0.0, 0.0, 9.733]], "fractional_positions": {"Al": "0.9990 0.0041 0.0056; 0.1609 0.2507 0.0035; 0.0000 0.1622 0.2540; 0.1643 0.4059 0.2501; 0.9963 0.9999 0.5055; 0.1519 0.2531 0.5036; 0.9966 0.1635 0.7574; 0.1646 0.4178 0.7566; 0.0005 0.4912 0.0012; 0.1572 0.9223 0.2577; 0.0068 0.4985 0.5039; 0.1592 0.7548 0.5143; 0.9918 0.6684 0.7569; 0.1597 0.9224 0.7528; 0.3299 0.1717 0.2660; 0.5026 0.4060 0.2698; 0.5074 0.2411 0.5011; 0.3326 0.4954 0.0090; 0.5008 0.7557 0.0026; 0.5071 0.9233 0.2607; 0.5116 0.7584 0.5064; 0.5013 0.9154 0.7503; 0.8394 0.2449 0.0068; 0.6671 0.1603 0.2568; 0.6734 0.9977 0.5093; 0.8381 0.2339 0.5037; 0.6736 0.1584 0.7534; 0.8346 0.7574 0.0016; 0.8337 0.9248 0.2594; 0.8311 0.7559 0.5071; 0.6745 0.6808 0.7505; 0.8422 0.9173 0.7520", "Sc": "0.1623 0.7527 0.9783; 0.3285 0.0042 0.0035; 0.4986 0.2525 0.9939; 0.3295 0.9929 0.4864; 0.3256 0.1681 0.7304; 0.5072 0.4189 0.7077; 0.3352 0.6745 0.2419; 0.3280 0.4981 0.4794; 0.3378 0.6667 0.7379; 0.6724 0.9958 0.9912; 0.8265 0.4084 0.2715; 0.6639 0.6695 0.2543", "Hf": "0.0002 0.6688 0.2437; 0.8390 0.4128 0.7144; 0.6686 0.5029 0.9760", "N": "0.9981 0.0023 0.2006; 0.1642 0.2446 0.2007; 0.0013 0.1587 0.4477; 0.1507 0.4086 0.4410; 0.0008 0.0035 0.6993; 0.1403 0.2606 0.6975; 0.0000 0.1660 0.9529; 0.1663 0.4170 0.9539; 0.0065 0.4921 0.1967; 0.1622 0.7661 0.1944; 0.0006 0.6656 0.4562; 0.1442 0.9086 0.4506; 0.0134 0.5118 0.7003; 0.1500 0.7574 0.7165; 0.9815 0.6546 0.9568; 0.1536 0.9282 0.9457; 0.3301 0.0041 0.2300; 0.4996 0.2426 0.2149; 0.3252 0.1768 0.4664; 0.4961 0.3992 0.4642; 0.3306 0.9855 0.7042; 0.5172 0.2365 0.6992; 0.3180 0.1756 0.9451; 0.4882 0.4243 0.9398; 0.3333 0.4851 0.2128; 0.4994 0.7701 0.1957; 0.3322 0.6893 0.4672; 0.5168 0.9186 0.4541; 0.3183 0.4935 0.6928; 0.5159 0.7573 0.7008; 0.3447 0.6594 0.9657; 0.4949 0.9102 0.9433; 0.6688 0.0006 0.2063; 0.8331 0.2351 0.2032; 0.6714 0.1589 0.4520; 0.8563 0.3989 0.4855; 0.6717 0.9948 0.7094; 0.8332 0.2284 0.6974; 0.6808 0.1714 0.9467; 0.8484 0.4032 0.9475; 0.6534 0.4891 0.1950; 0.8375 0.7670 0.1963; 0.6715 0.6907 0.4546; 0.8364 0.9201 0.4549; 0.6796 0.5177 0.7455; 0.8391 0.7555 0.7023; 0.6688 0.6867 0.9560; 0.8526 0.9125 0.9450"}}, "run_times": ["one phase's search with PET-MAD, and its r²SCAN+rVV10 relaxations in our DFT code (95 atoms): 389 s on 4 vCPUs (AMD EPYC).", "one phase's search with PET-MAD, and its r²SCAN+rVV10 relaxations in our DFT code (95 atoms): 400 s on 8 vCPUs (AMD EPYC).", "one phase's r²SCAN+rVV10 relaxations in our DFT code as a clamped film, with starts and steps from PET-MAD (95 atoms): 136 s on 8 vCPUs (AMD EPYC).", "one route's r²SCAN+rVV10 relaxations and elastic bands in our DFT code, with starts and steps from PET-MAD (95 atoms): 634 s on 8 vCPUs (AMD EPYC 9755).", "r²SCAN+rVV10 single points in our DFT code, with a search for lower electronic states and Bader charges (95 atoms): 605 s on 8 vCPUs (AMD EPYC 9755).", "the phases, bands and saddle relaxed again in r²SCAN, in our DFT code, with steps from PET-MAD (95 atoms): 519 s on 8 vCPUs (AMD EPYC 9755).", "r²SCAN single points in our DFT code, with a search for lower electronic states (95 atoms): 195 s on 8 vCPUs (AMD EPYC 9755).", "the phases, bands and saddle relaxed again in PBEsol, in our DFT code, with steps from PET-MAD (95 atoms): 457 s on 8 vCPUs (AMD EPYC 9755).", "PBEsol single points in our DFT code, with a search for lower electronic states (95 atoms): 57 s on 8 vCPUs (AMD EPYC 9755).", "the phases, bands and saddle relaxed again in LDA, in our DFT code, with steps from PET-MAD (95 atoms): 410 s on 8 vCPUs (AMD EPYC 9755).", "LDA single points in our DFT code, with a search for lower electronic states (95 atoms): 57 s on 8 vCPUs (AMD EPYC 9755).", "HSE06 single points in our DFT code, with a search for lower electronic states (95 atoms): 28 s on one H100."]}